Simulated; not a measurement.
{"formula": "Zr2FeIr9", "space_group": "P4/mmm", "property": "magnetic moments under pressure", "method": {"name": "r²SCAN, from cells of slightly less and more volume with the shape and atoms relaxed, at 0 K", "program": "dft", "known_error": "In our tests of r²SCAN on three strongly magnetic metals, the net moment's fall with pressure was within 12% of the measured one in two of them, but three times too small in YFe₂, and in 29 crystals whose d ln m/d ln V was 1 or more, another meta-GGA found no magnetic order in half, and typically differed by a factor of two in the rest."}, "notes": ["The values leave out spin–orbit coupling.", "The remaining notes are on the crystal's structure and ground state.", "r²SCAN puts the magnetic metals Cr, Fe and Co too low in energy beside many of their compounds, so one that has been made can seem unstable, most of all where that element is among its competing phases.", "r²SCAN can give a metal moments that are too large, or that the real one lacks, and can choose the wrong order."], "structure": {"cell": {"a": 3.916, "c": 11.692}, "sites": [["Zr", "2g", 0, 0, 0.3299], ["Fe", "1a", 0, 0, 0], ["Ir", "1c", 0.5, 0.5, 0], ["Ir", "2e", 0, 0.5, 0.5], ["Ir", "2h", 0.5, 0.5, 0.3302], ["Ir", "4i", 0, 0.5, 0.1572]], "relaxed_in": "r²SCAN", "starting_structure": "a calculated one from the Alexandria database"}, "values": {"log_moment_slope_with_log_volume": 0.74, "hydrostatic_bulk_modulus_GPa": 294}, "ground_state": {"method": "r²SCAN", "program": "dft", "energy_above_hull_meV_per_atom": 24, "magnetic_order": "ferromagnetic"}, "notes_on_the_results": {"notes": ["With 2% less and more volume (steps of 0.02 in ln V), and the shape and atoms relaxed, in the same magnetic order, the pressure changes by +6.16 and −5.60 GPa, which is a bulk modulus of 294 GPa. Each 1% of volume changes a by 0.34% and c by 0.32%.", "The integral of the spin density's size, which is 0.37 μB per atom, changes by −1.50% when squeezed and by +1.46% when stretched, so d ln m/d ln V is 0.74. The net moment changes by −0.022 and +0.021 μB per formula unit."]}, "run_times": {"this_property": ["r²SCAN relaxation in a fixed cell, 5 runs (12 atoms, 486 k-points, spin-polarised): from 22 s (1 step) to 53 s (4 steps) on 16 vCPUs (Intel Xeon), summing to 3.1 min."]}}